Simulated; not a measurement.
{"formula": "VP2O7", "space_group": "P2_1", "property": "core-level binding energy in X-ray photoemission", "of": {"line": "P 2p3/2"}, "method": {"name": "r²SCAN+U (U = 1 eV on V) without the valence electrons' spin–orbit coupling, with a core electron taken out of one atom in a supercell of 80 atoms, and the valence electrons relaxed (ΔSCF)", "program": "dft", "known_error": "We have set no line with a U against a measurement. Without one, r²SCAN's own energies in crystals with a gap were usually too high, by up to 1.3 eV for a 1s line and 3.8 for others."}, "notes": ["The spins were started in the crystal's ferromagnetic order.", "Counted from the valence band's top, an energy tells as much of that top as of the atom's charge, and a spectrum that is counted from the Fermi level would lie higher.", "The sites of P are numbered as the structure lists them, and a value without a site is the mean over its atoms.", "The energies are the calculation's own, with no measured line to set their scale. In the supercell, the DFT code's search for a lower state of the electrons was off. Satellites, vibrations and surfaces are left out.", "The remaining notes are on the crystal's structure and ground state.", "r²SCAN+U can choose the wrong magnetic order, or give one to a crystal that really has none.", "A U can give moments to a compound with one d electron that really has none, as it does the metal SrVO₃, and VO₂, whose ions really pair."], "caution": "The crystal's structure or ground state is in some doubt; see the notes after the results.", "values": {"binding_energy_from_the_valence_band_top_eV": 133.71, "binding_energy_from_the_valence_band_top_by_site_eV": {"P1": 133.73, "P2": 133.68}, "counted_from": "the valence band's top"}, "structure": {"cell": {"a": 4.803, "b": 7.908, "c": 6.891, "beta": 105.98}, "sites": [["V", "2a", 0.2122, 0, 0.2263], ["P", "2a", 0.2335, 0.2689, 0.602], ["P", "2a", 0.3927, 0.6822, 0.0094], ["O", "2a", 0.0294, 0.8251, 0.3296], ["O", "2a", 0.1358, 0.1669, 0.4111], ["O", "2a", 0.1559, 0.5511, 0.9634], ["O", "2a", 0.2799, 0.8604, 0.0145], ["O", "2a", 0.4111, 0.1391, 0.7687], ["O", "2a", 0.4117, 0.1721, 0.1317], ["O", "2a", 0.4257, 0.4189, 0.5903]], "relaxed_in": "r²SCAN+U (U = 1 eV on V)", "starting_structure": "a measured one from the Crystallography Open Database"}, "ground_state": {"method": "r²SCAN+U", "program": "dft", "energy_above_hull_meV_per_atom": 0, "magnetic_order": "ferromagnetic", "kind_of_order_is_decided_in_this_method": false}, "notes_on_the_results": {"notes": ["The same calculation in plain r²SCAN gives a mean of 134.15 eV.", "The hole leaves the supercell charged. The DFT code adds 0.52 eV for its periodic images, with the electrons' permittivity of 3.6 to 4.4 that it gives in PBEsol+U.", "The remaining notes are on the crystal's structure and ground state.", "The magnetic order is undecided, since the lowest states are too close to rank with confidence.", "The gap depends on the order: in r²SCAN+U and on the same k-points, another state, with opposed spins and no net moment, has a gap that is 0.26 eV wider."]}, "run_times": {"this_property": ["r²SCAN+U single point (20 atoms, 32 k-points, spin-polarised): 23 s on 4 vCPUs (AMD EPYC).", "PBEsol+U DFPT permittivity and Born charges with their ground state (20 atoms, 144 k-points, further k-points of its own for the field's response, spin-polarised): 2.4 min on 16 vCPUs (AMD EPYC).", "pydefect, image-charge correction: 1 s on 4 vCPUs (AMD EPYC).", "r²SCAN+U ΔSCF core-level binding energy from a ground state and a core-hole run, 2 runs (80 atoms, 8 k-points, spin-polarised): 4.2 to 5.0 min each on 16 vCPUs (AMD EPYC).", "r²SCAN single point (20 atoms, 32 k-points, spin-polarised): 42 s on 4 vCPUs (AMD EPYC).", "r²SCAN ΔSCF core-level binding energy from a ground state and a core-hole run, 2 runs (80 atoms, 8 k-points, spin-polarised): 3.5 to 4.9 min each on 16 vCPUs (AMD EPYC).", "Together these used 5.4 vCPU-hours."]}}